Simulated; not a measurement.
{"formula": "Ca6Te5Se", "space_group": "C2/m", "property": "relaxed structure and formation energy", "method": {"name": "r²SCAN+rVV10", "program": "dft"}, "notes": ["A learned potential took the relaxation's first steps, and DFT finished it. No distortion of lower symmetry was looked for, except any that an order of spins or orbitals brings, so the crystal may be unstable against one.", "The values with spin–orbit coupling rest on a further run, with no atom moved. All the others leave it out.", "The hull is built from a list of measured and predicted phases of these elements, in the same method. Most of those were relaxed by a learned potential and then loosely by DFT, which in a few left the potential's cell as it was.", "A label such as Ca1 counts that element's sites, in the structure's order.", "The formation energy is relative to fcc Ca, trigonal Te and trigonal Se.", "Our list of phases has no other structure of this formula, so none was compared.", "The gap in r²SCAN+rVV10 is typically 20 to 30% too narrow, by our tests.", "With spin–orbit coupling a gap in r²SCAN+rVV10 is usually too narrow, so it needn't be nearer the real one than the gap without."], "structure": {"cell": {"a": 7.69, "b": 13.314, "c": 7.684, "beta": 109.51}, "sites": [["Ca", "4i", 0.2599, 0, 0.7449], ["Ca", "8j", 0.2421, 0.3391, 0.7439], ["Te", "2a", 0, 0, 0], ["Te", "4g", 0, 0.3307, 0], ["Te", "4h", 0, 0.1664, 0.5], ["Se", "2d", 0, 0.5, 0.5]], "relaxed_in": "r²SCAN+rVV10", "before_relaxation": {"source": "a calculated one from the Alexandria database", "space_group": "C2/m", "cell": {"a": 7.751, "b": 13.422, "c": 7.745, "beta": 109.5}, "sites": [["Ca", "4i", 0.2602, 0, 0.7451], ["Ca", "8j", 0.242, 0.3392, 0.7438], ["Te", "2a", 0, 0, 0], ["Te", "4g", 0, 0.3308, 0], ["Te", "4h", 0, 0.1664, 0.5], ["Se", "2d", 0, 0.5, 0.5]]}}, "values": {"formation_energy_eV_per_atom": -1.982, "energy_above_hull_meV_per_atom": 13, "cohesive_energy_eV_per_atom": 4.36, "band_gap_eV": 1.91, "gap_is_direct": false, "least_direct_gap_eV": 2.59, "density_g_per_cm3": 4.29, "volume_Å3_per_atom": 30.9, "magnetic_order": "none", "formation_energy_with_spin_orbit_eV_per_atom": -1.974, "band_gap_with_spin_orbit_eV": 1.66, "least_direct_gap_with_spin_orbit_eV": 2.44, "dimensions_of_bonding": 3, "is_polar": false, "nearest_neighbours_Å": {"Ca–Se": 3.04, "Ca–Te": 3.13}, "neighbours": {"Ca1": "1 Se at 3.04 Å and 5 Te (4 at 3.15 and 1 at 3.23 Å) [CaSeTe₅ octahedron]", "Ca2": "1 Se at 3.04 Å and 5 Te (2 at 3.13, 2 at 3.15 and 1 at 3.21 Å) [CaSeTe₅ octahedron]", "Te1": "6 Ca (4 at 3.13 and 2 at 3.23 Å)", "Te2": "6 Ca (2 at 3.13, 2 at 3.15 and 2 at 3.21 Å)", "Te3": "6 Ca at 3.15 Å", "Se": "6 Ca at 3.04 Å"}, "lowest_mixture_of_other_formulas": [{"formula": "CaTe", "space_group": "Fm-3m", "share_of_atoms": 0.833, "formation_energy_eV_per_atom": -1.927, "structure_is_from": "the Materials Project"}, {"formula": "CaSe", "space_group": "Fm-3m", "share_of_atoms": 0.167, "formation_energy_eV_per_atom": -2.337, "structure_is_from": "the Materials Project"}], "energy_above_that_mixture_meV_per_atom": 13}, "notes_on_the_results": {"notes": ["Through its 5 Te and 1 Se, each Ca shares edges with 12 Ca, and corners with 6 Ca (Ca–Se/Te–Ca 176 to 180°).", "The relaxed crystal is itself among the listed phases, one from Alexandria.", "No moments survive from a start with parallel spins.", "The band gap is indirect, from Γ to the zone-boundary point k = (0.5, 0.5, −0.5). The least direct gap lies at the zone-boundary point k = (0, 1, 0). Here k is in the reciprocal axes of the conventional cell."], "on_the_method": {"known_error": "On compounds with a large volume per atom in our tests, it missed measured formation enthalpies by 0.06 eV per atom and volumes by 1.7% on average. Its competing phases and elements may have used any of our builds. Put on one zero, their energies agreed within 0.13 meV per atom in nine of ten, but about one magnetic run in fifty ended in another state."}}, "run_times": {"relaxation_and_ground_state": ["The learned potential PET-MAD, first guess at the structure, which DFT may not use (12 atoms): 16 s on 4 vCPUs (AMD EPYC).", "r²SCAN+rVV10 single point, 2 runs (12 atoms, 3×3×3 k-mesh): 9 s and 21 s (spin-polarised) on 4 vCPUs (AMD EPYC).", "r²SCAN+rVV10 single point (12 atoms, 5×5×5 k-mesh): 9 s on 16 vCPUs (AMD EPYC).", "r²SCAN+rVV10 relaxation (12 atoms, 3×3×3 k-mesh, 4 steps): 9 s on 16 vCPUs (AMD EPYC).", "r²SCAN+rVV10 single point with band energies, 3 runs (12 atoms, 3×3×3 k-mesh): from 9 s (bands at 32 k-points) to 15 s (bands at 73 k-points) on 16 vCPUs (AMD EPYC), summing to 33 s.", "r²SCAN+rVV10+SOC single point with band energies, 2 runs (12 atoms, 3×3×3 k-mesh): 14 s (bands at 11 k-points) and 15 s (with a search for the band edges over many further k-points) on 16 vCPUs (AMD EPYC).", "Together these used 24 vCPU-minutes."]}}